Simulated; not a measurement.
{"material": "GaN with Be on 4.17% of the cation sites and Sn on 4.17% of the cation sites, stress-free", "series": ["GaN with 2 Be on cation sites and 2 X on cation sites, in a cell of 48 formula units, stress-free: the element X changes", "GaN with 2 X on cation sites and 2 Sn on cation sites, in a cell of 48 formula units, stress-free: the element X changes", "GaN with n Be on cation sites and n Sn on cation sites, in a cell of 48 formula units, stress-free: the number n changes"], "method": "Plane-wave PAW DFT in our DFT code, with static nuclei, in a neutral periodic cell of 48 formula units, Ga44Be2Sn2N48. Structures were searched with the learned potential PET-MAD, which also proposed the steps, and relaxed on r²SCAN+rVV10's forces at the k-point (¼, ¼, ¼). Values in r²SCAN, PBEsol and LDA are each relaxed again in that functional, on its own lattice, and HSE06's are single points on the r²SCAN+rVV10 structures. Energies, gaps and charges are taken on four k-points that include Γ, after a search for lower electronic states, which also tries spin in the main method, and in the others if the gap is narrow. A gap is between the last filled and the first empty level there, a defect's included. The smooth cutoff is centred at 570 eV, or 510 eV in HSE06. The cell's size and c/a are free, and it keeps its hexagonal shape. The cations are in one fixed quasi-random arrangement. Coordinations are Hoppe's effective ones, with their weighted bond lengths. The dopants' and vacancies' sites aren't searched again in the reversed state, so it can differ in energy. Uniform reversal is a climbing elastic band on which the columns of atoms along c are held in step. The atoms are otherwise free. A barrier is its top over the starting state. That top wasn't tested for a second unstable direction, so a lower way may lie beside it. The polarisation is half the charge that a reversal moves along c, by Berry phases. Those phases, and the images' and the reversed state's energies, are at (¼, ¼, ¼). The steepest slope is the field along c at which the band's own path would run downhill throughout. Nothing is relaxed in a field, so it only estimates the intrinsic coercive field. Real films switch by nuclei and moving walls, at lower fields. The free path holds no atoms, and its barrier depends on the cell's size. It was searched with PET-MAD, on which its way between the saddles rests. The other methods have only the saddle that is highest in the main one.", "known_errors": ["The checks against measurements give mean differences, for r²SCAN+rVV10 unless another method is named. Our marks were set beforehand. A value's is in brackets, and changes between compositions or stresses have to be within 50% of their size, with 80% going the right way.", "The polarisation, against the remanent one of AlScN, AlBN, AlYN, AlGdN, GaScN and ZnMgO films: 7% off on 15 values (mark 10%); the changes are 37% off; 6 of 6 go the right way. This met our marks.", "The steepest slope of a uniform reversal's energy against its polarisation, in stress-free cells, against alloy films' coercive fields: 4.0 times as large on 9 values (mark 50%). This missed our marks. In clamped AlScN it's 6 times. Films switch by nuclei and moving walls.", "That slope's relative changes, against those of coercive fields: the changes are 39% off; 12 of 14 go the right way. This met our marks.", "Barriers have no measured values. Other dopants weren't checked, nor the effects of vacancies.", "VASP's r²SCAN+rVV10 differs by 1% on 6 barriers (of 228 meV per formula unit on average).", "In undoped crystals, on 24 barriers (of 409 meV per formula unit on average), the differences from the RPA are 3% for r²SCAN+rVV10, 4% for r²SCAN, 8% for PBEsol, 4% for LDA and 2% for HSE06.", "The free path is searched twice, the second time harder, and the lower sound one is kept. ", "Our DFT code warns that the Berry phases' mesh is coarse, but 2×2×4 k-points changed 7 polarisations by 0.2% at most.", "Another quasi-random arrangement of the dopants changed 12 uniform barriers by 4% on average, and 19 meV per formula unit at most."], "starting_state": {"r²SCAN+rVV10": {"a_A": 3.176, "c_A": 5.171, "c_over_a": 1.628, "mean_u": 0.3768, "least_and_most_buckling_of_a_column_A": [0.57, 0.72], "volume_per_cation_site_A3": 22.59, "by_element": {"Ga": {"coordination": 4.0, "bond_A": 1.944, "bader_charge_e": 1.66}, "Be": {"coordination": 4.0, "bond_A": 1.82, "bader_charge_e": 1.73}, "Sn": {"coordination": 4.0, "bond_A": 2.045, "bader_charge_e": 2.04}, "N": {"coordination": 4.0, "bond_A": 1.942, "bader_charge_e": -1.68}}}, "gap_eV": {"r²SCAN+rVV10": 2.15, "HSE06": 3.03}}, "uniform_reversal": {"by the layered hexagonal structure": {"motion": "Each buckled layer flattens, and buckles the other way.", "barrier_meV_per_formula_unit": {"r²SCAN+rVV10": 465.3, "r²SCAN": 469.0, "PBEsol": 444.9, "LDA": 463.0, "HSE06": 464.2}, "polarisation_uC_per_cm2": {"r²SCAN+rVV10": 134.1, "r²SCAN": 133.5, "PBEsol": 133.8, "LDA": 136.5}, "steepest_slope_as_a_field_there_and_back_MV_per_cm": {"r²SCAN+rVV10": [36.5, 36.5], "r²SCAN": [36.0, 35.8], "PBEsol": [35.2, 35.3], "LDA": [37.2, 37.2]}, "reversed_state's_energy_meV_per_formula_unit": {"r²SCAN+rVV10": 0.0, "r²SCAN": 0.0, "PBEsol": 0.0, "LDA": 0.0}, "r²SCAN+rVV10": {"anions'_mean_travel_against_the_cations_A": 1.274, "effective_charge_of_an_anion_over_that_travel_e": -2.97, "images": {"charge_switched_uC_per_cm2": [0.0, 6.3, 17.0, 35.4, 61.9, 95.5, 134.0, 172.6, 206.1, 232.3, 250.3, 261.6, 268.2], "energy_meV_per_formula_unit": [0.0, 20.6, 75.4, 167.4, 294.2, 414.9, 466.0, 414.6, 294.0, 169.3, 79.4, 21.8, 0.0], "largest_force_left_eV_per_A": 0.07}}, "top": {"r²SCAN+rVV10": {"a_A": 3.292, "c_A": 4.757, "c_over_a": 1.445, "mean_u": 0.4998, "least_and_most_buckling_of_a_column_A": [0.0, 0.0], "volume_per_cation_site_A3": 22.32, "by_element": {"Ga": {"coordination": 3.4, "bond_A": 1.929, "bader_charge_e": 1.7}, "Be": {"coordination": 3.0, "bond_A": 1.739, "bader_charge_e": 1.74}, "Sn": {"coordination": 4.3, "bond_A": 2.062, "bader_charge_e": 2.16}, "N": {"coordination": 3.4, "bond_A": 1.921, "bader_charge_e": -1.72}}}, "gap_eV": {"r²SCAN+rVV10": 1.73, "HSE06": 2.56}}}}, "lowest_free_path_found": {"search": "PET-MAD relaxed 10 paths, towards 1 reversed state. The one that was kept, by its r²SCAN+rVV10 top, began as the route by the layered hexagonal structure, taken by single columns. It has 21 high summits in PET-MAD, of which r²SCAN+rVV10 refined 1.", "barrier_meV_per_formula_unit": {"r²SCAN+rVV10": 115.5, "r²SCAN": 109.5, "PBEsol": 108.6, "LDA": 116.1, "HSE06": 106.3}, "r²SCAN+rVV10": {"barrier_eV_per_cell": 5.54, "barrier_over_the_lowest_uniform_one": 0.25, "columns_at_the_top": {"under a fifth of the way": 10, "on their way": 1, "over four fifths of the way": 13}}, "top": {"r²SCAN+rVV10": {"a_A": 3.19, "c_A": 5.249, "c_over_a": 1.645, "mean_u": 0.5174, "least_and_most_buckling_of_a_column_A": [-0.73, 0.74], "volume_per_cation_site_A3": 23.13, "by_element": {"Ga": {"coordination": 3.9, "bond_A": 1.941, "bader_charge_e": 1.67}, "Be": {"coordination": 4.0, "bond_A": 1.818, "bader_charge_e": 1.74}, "Sn": {"coordination": 3.9, "bond_A": 2.039, "bader_charge_e": 2.05}, "N": {"coordination": 3.9, "bond_A": 1.939, "bader_charge_e": -1.69}}}, "gap_eV": {"r²SCAN+rVV10": 2.09, "HSE06": 2.95}}}, "changes": {"from": "GaN, stress-free", "the barrier to uniform reversal by the layered hexagonal structure, in meV per formula unit": {"r²SCAN+rVV10": -24.9, "r²SCAN": -26.4, "PBEsol": -23.2, "LDA": -24.0, "HSE06": -25.5, "methods_agree_on_the_sign": "yes"}, "the barrier on the lowest free path found, in meV per formula unit": {"r²SCAN+rVV10": -10.7, "r²SCAN": -10.5, "PBEsol": -9.9, "LDA": -10.5, "HSE06": -10.1, "methods_agree_on_the_sign": "yes"}, "the polarisation that reverses by the layered hexagonal structure, in μC/cm²": {"r²SCAN+rVV10": -0.1, "r²SCAN": 0.0, "PBEsol": 0.1, "LDA": -0.1, "methods_agree_on_the_sign": "too close to tell"}}, "r²SCAN+rVV10_structure_at_the_top_by_the_layered_hexagonal_structure": {"cell_A": [[9.875, 0.0, 0.0], [0.0, 11.403, 0.0], [0.0, 0.0, 9.514]], "fractional_positions": {"Ga": "0.0009 0.9991 0.9677; 0.1677 0.2480 0.9666; 0.0008 0.1667 0.2215; 0.1651 0.4153 0.2135; 0.0046 0.9992 0.4710; 0.1694 0.2416 0.4723; 0.0001 0.1655 0.7172; 0.1696 0.4143 0.7253; 0.9989 0.5006 0.9628; 0.1652 0.7525 0.9651; 0.0036 0.6662 0.2193; 0.1694 0.9190 0.2250; 0.9988 0.5000 0.4757; 0.1674 0.7582 0.4734; 0.0019 0.6670 0.7193; 0.1713 0.9201 0.7137; 0.3332 0.0011 0.9679; 0.4988 0.2513 0.9633; 0.3333 0.1640 0.2215; 0.5011 0.4106 0.2154; 0.4975 0.2434 0.4735; 0.3372 0.1681 0.7174; 0.3361 0.4983 0.9657; 0.4994 0.7537 0.9605; 0.3291 0.6681 0.2144; 0.4954 0.9227 0.2260; 0.4973 0.7596 0.4779; 0.3343 0.6642 0.7242; 0.4968 0.9215 0.7137; 0.6658 0.0004 0.9659; 0.8332 0.2481 0.9646; 0.6662 0.1661 0.2209; 0.8364 0.4135 0.2173; 0.6627 0.0004 0.4728; 0.8336 0.2497 0.4736; 0.6624 0.1713 0.7171; 0.8309 0.4158 0.7211; 0.6634 0.4962 0.9554; 0.8346 0.7523 0.9599; 0.8349 0.9205 0.2237; 0.6659 0.4958 0.4827; 0.8349 0.7501 0.4783; 0.6632 0.6623 0.7190; 0.8317 0.9189 0.7148", "Be": "0.3331 0.0018 0.4713; 0.4997 0.4134 0.7208", "Sn": "0.3361 0.4977 0.4741; 0.6663 0.6658 0.2192", "N": "0.0013 0.0004 0.2245; 0.1678 0.2499 0.2201; 0.9988 0.1660 0.4685; 0.1591 0.4096 0.4718; 0.0009 0.9988 0.7140; 0.1666 0.2486 0.7186; 0.0003 0.1658 0.9700; 0.1677 0.4175 0.9667; 0.9997 0.4998 0.2173; 0.1664 0.7515 0.2206; 0.0024 0.6675 0.4720; 0.1804 0.9252 0.4699; 0.0016 0.5000 0.7211; 0.1681 0.7510 0.7178; 0.9996 0.6670 0.9664; 0.1642 0.9160 0.9686; 0.3316 0.0011 0.1968; 0.4991 0.2442 0.2197; 0.3337 0.1528 0.4738; 0.5086 0.4086 0.4456; 0.3342 0.0025 0.7417; 0.4995 0.2642 0.7173; 0.3339 0.1699 0.9649; 0.4988 0.4170 0.9901; 0.3313 0.5016 0.2288; 0.4906 0.7554 0.2207; 0.3333 0.6745 0.4758; 0.4866 0.9261 0.4705; 0.3461 0.4928 0.7110; 0.5013 0.7515 0.7176; 0.3332 0.6654 0.9625; 0.5028 0.9166 0.9689; 0.6670 0.9991 0.2244; 0.8338 0.2490 0.2181; 0.6678 0.1668 0.4717; 0.8336 0.4171 0.4788; 0.6648 0.0027 0.7141; 0.8338 0.2488 0.7200; 0.6655 0.1669 0.9662; 0.8326 0.4161 0.9594; 0.6709 0.4912 0.2183; 0.8422 0.7549 0.2192; 0.6640 0.6667 0.4618; 0.8330 0.9161 0.4745; 0.6525 0.4942 0.7198; 0.8300 0.7475 0.7189; 0.6662 0.6658 0.9763; 0.8328 0.9180 0.9640"}}, "run_times": ["one route's r²SCAN+rVV10 relaxations and elastic bands in our DFT code, with starts and steps from PET-MAD (96 atoms): 846 s on 8 vCPUs (AMD EPYC 9755).", "a search for paths with PET-MAD, and its r²SCAN+rVV10 saddles in our DFT code, 2 runs (96 atoms): 2,548 to 6,524 s each on 16 vCPUs (AMD EPYC 9755).", "r²SCAN+rVV10 single points in our DFT code, with a search for lower electronic states and Bader charges (96 atoms): 823 s on 8 vCPUs (AMD EPYC 9755).", "the phases, bands and saddle relaxed again in r²SCAN, in our DFT code, with steps from PET-MAD (96 atoms): 832 s on 8 vCPUs (AMD EPYC 9755).", "r²SCAN single points in our DFT code, with a search for lower electronic states (96 atoms): 214 s on 8 vCPUs (AMD EPYC 9755).", "the phases, bands and saddle relaxed again in PBEsol, in our DFT code, with steps from PET-MAD (96 atoms): 470 s on 8 vCPUs (AMD EPYC 9755).", "PBEsol single points in our DFT code, with a search for lower electronic states (96 atoms): 139 s on 8 vCPUs (AMD EPYC 9755).", "the phases, bands and saddle relaxed again in LDA, in our DFT code, with steps from PET-MAD (96 atoms): 567 s on 8 vCPUs (AMD EPYC 9755).", "LDA single points in our DFT code, with a search for lower electronic states (96 atoms): 129 s on 8 vCPUs (AMD EPYC 9755).", "HSE06 single points in our DFT code, with a search for lower electronic states (96 atoms): 56 s on one H100.", "r²SCAN+rVV10 single points in our DFT code, with a search for lower electronic states and Berry phases (96 atoms): 229 s on 8 vCPUs (AMD EPYC 9755).", "r²SCAN single points in our DFT code, with a search for lower electronic states and Berry phases (96 atoms): 231 s on 8 vCPUs (AMD EPYC 9755).", "PBEsol single points in our DFT code, with a search for lower electronic states and Berry phases (96 atoms): 229 s on 8 vCPUs (AMD EPYC 9755).", "LDA single points in our DFT code, with a search for lower electronic states and Berry phases (96 atoms): 144 s on 8 vCPUs (AMD EPYC 9755)."]}